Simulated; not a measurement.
{"formula": "SrCaW2O8", "space_group": "I-4m2", "property": "phonon spectrum", "method": {"name": "harmonic phonons by finite displacements in r²SCAN", "program": "The DFT code for the forces and phonopy 4.13 for the interpolation, with our own scripts for the force constants and sums", "known_error": "In our tests of r²SCAN on insulators without moments, the highest optical frequency at Γ, without any longitudinal shift, was typically 1.3% from the measured one (91 crystals) and the entropy at 298 K 1.2% (62), with nine in ten within about 6 and 4%, but one soft polar mode was 30% too low."}, "notes": ["The force constants are from frozen waves at 4 distinct wavevectors, on a superlattice that is at least 12 Å across.", "The LO–TO splitting is from Born charges and ε∞ found by perturbation theory with r²SCAN.", "The sums over the modes are given whether or not the crystal survives to each temperature, and leave out anharmonicity and thermal expansion.", "An instability between the calculated wavevectors could be missed, as could a weak one to a uniform strain.", "The Debye temperature is that of a Debye spectrum with the same mean frequency, and can lie far from the usual one, which rests on the sound waves.", "The dispersion's lines are in the reciprocal axes of the conventional cell, and run from Γ up to the wave that doubles the primitive cell. A point with * is interpolated, which is least sure for the lowest branches, and can make a real mode imaginary. At ζ = 0 the longitudinal modes have their shift for that direction.", "Wavevectors q are in the reciprocal axes of the conventional cell.", "The values leave out spin–orbit coupling.", "The remaining notes are on the crystal's structure and ground state.", "In a wide-gap oxide of Ti, V, Nb, Ta, Mo or W, the gap in r²SCAN is typically 0 to 15% below the measured edge of absorption, by our tests."], "structure": {"cell": {"a": 7.539, "c": 6.753}, "sites": [["Sr", "2a", 0, 0, 0], ["Ca", "2c", 0, 0.5, 0.25], ["W", "2b", 0, 0, 0.5], ["W", "2d", 0, 0.5, 0.75], ["O", "8i", 0.1882, 0, 0.6594], ["O", "8i", 0.3168, 0, 0.0849]], "relaxed_in": "r²SCAN", "starting_structure": "a calculated one from the Alexandria database"}, "values": {"has_imaginary_modes": false, "highest_frequency_cm-1": 985, "optical_frequencies_at_gamma_cm-1": [59, 69, 69, 79, 79, 97, 148, 156, 160, 160, 173, 191, 191, 201, 201, 269, 269, 283, 326, 333, 334, 334, 339, 382, 388, 824, 834, 834, 858, 869, 869, 954, 984], "frequencies_at_zone_boundary_cm-1": {"q = (0, 0, 1)": [35, 35, 72, 72, 72, 75, 105, 105, 124, 145, 145, 156, 158, 175, 189, 189, 219, 219, 269, 269, 295, 308, 321, 321, 354, 359, 363, 380, 829, 829, 872, 877, 877, 902, 952, 982], "q = (1/2, 0, 1/2)": [39, 62, 64, 72, 79, 92, 94, 116, 137, 148, 151, 158, 163, 176, 188, 189, 198, 215, 278, 286, 292, 319, 322, 326, 346, 350, 367, 392, 826, 835, 836, 869, 871, 931, 954, 983], "q = (1/2, 1/2, 0)": [56, 60, 71, 87, 90, 90, 105, 124, 130, 145, 145, 158, 162, 179, 180, 181, 189, 195, 272, 294, 294, 298, 319, 321, 360, 363, 367, 379, 831, 832, 860, 863, 892, 920, 952, 981]}, "dispersion_cm-1": {"(ζ, 0, 0)": {"ζ = 0": [0, 0, 0, 59, 69, 69, 79, 79, 97, 148, 156, 160, 171, 173, 191, 199, 201, 218, 269, 283, 295, 326, 333, 334, 335, 339, 382, 388, 824, 834, 858, 860, 869, 929, 954, 984], "ζ = 1/2*": [32, 43, 68, 74, 75, 86, 94, 102, 136, 140, 152, 160, 161, 174, 181, 191, 199, 206, 268, 288, 292, 311, 321, 331, 347, 350, 374, 386, 828, 834, 858, 873, 874, 922, 952, 982], "ζ = 1": [35, 35, 72, 72, 72, 75, 105, 105, 124, 145, 145, 156, 158, 175, 189, 189, 219, 219, 269, 269, 295, 308, 321, 321, 354, 359, 363, 380, 829, 829, 872, 877, 877, 902, 952, 982]}, "(ζ, ζ, 0)": {"ζ = 0": [0, 0, 0, 59, 69, 69, 79, 79, 97, 148, 156, 160, 171, 173, 191, 199, 201, 218, 269, 283, 295, 326, 333, 334, 335, 339, 382, 388, 824, 834, 858, 860, 869, 929, 954, 984], "ζ = 1/4*": [27, 47, 60, 72, 79, 87, 89, 97, 99, 142, 153, 162, 174, 178, 187, 194, 194, 204, 269, 286, 299, 310, 324, 333, 344, 347, 379, 385, 826, 834, 859, 867, 874, 926, 953, 983], "ζ = 1/2": [56, 60, 71, 87, 90, 90, 105, 124, 130, 145, 145, 158, 162, 179, 180, 181, 189, 195, 272, 294, 294, 298, 319, 321, 360, 363, 367, 379, 831, 832, 860, 863, 892, 920, 952, 981]}, "(0, 0, ζ)": {"ζ = 0": [0, 0, 0, 59, 69, 69, 79, 79, 98, 148, 160, 160, 163, 191, 191, 201, 201, 253, 269, 269, 283, 333, 334, 334, 339, 344, 382, 388, 834, 834, 835, 869, 869, 931, 954, 984], "ζ = 1/2*": [28, 28, 60, 60, 77, 77, 82, 84, 109, 159, 163, 163, 164, 190, 190, 214, 214, 214, 277, 277, 288, 321, 321, 326, 330, 355, 368, 396, 832, 833, 833, 867, 867, 927, 955, 985], "ζ = 1": [35, 35, 72, 72, 72, 75, 105, 105, 124, 145, 145, 156, 158, 175, 189, 189, 219, 219, 269, 269, 295, 308, 321, 321, 354, 359, 363, 380, 829, 829, 872, 877, 877, 902, 952, 982]}}, "density_of_states": {"bin_width_cm-1": 50, "percent_of_modes": [3, 17, 9, 17, 4, 8, 11, 9, 0, 0, 0, 0, 0, 0, 0, 0, 7, 7, 3, 6]}, "mean_frequency_cm-1": 353, "mean_frequency_by_element_cm-1": {"Sr": 153, "Ca": 178, "W": 197, "O": 439}, "debye_temperature_of_the_mean_frequency_K": 677, "widest_gap_cm-1": 428, "branch_groups": [{"branches": 18, "range_cm-1": [0, 253], "kinetic_energy_percent": {"O": 42, "W": 26, "Sr": 16, "Ca": 16}}, {"branches": 10, "range_cm-1": [268, 396], "kinetic_energy_percent": {"O": 91}}, {"branches": 6, "range_cm-1": [824, 931], "kinetic_energy_percent": {"O": 89, "W": 11}}, {"branches": 1, "range_cm-1": [951, 955], "kinetic_energy_percent": {"O": 100}}, {"branches": 1, "range_cm-1": [981, 985], "kinetic_energy_percent": {"O": 100}}], "zero_point_energy_meV_per_atom": 65.6, "vibrational_free_energy_meV_per_atom": {"50 K": 65, "100 K": 62, "200 K": 49, "298 K": 27, "600 K": -76, "1000 K": -267}, "vibrational_entropy_J_per_K_mol_atoms": {"50 K": 2.9, "100 K": 8.3, "200 K": 17.8, "298 K": 24.9, "600 K": 39.6, "1000 K": 51.6}, "isochoric_heat_capacity_J_per_K_mol_atoms": {"50 K": 5.2, "100 K": 10.7, "200 K": 16.3, "298 K": 19.1, "600 K": 22.8, "1000 K": 24.1}, "isochoric_specific_heat_at_298_K_J_per_g_K": 0.368, "mean_on_site_force_constant_N_per_m": {"Sr": 138, "Ca": 83, "W": 1084, "O": 275}, "rms_displacement_along_one_axis_at_298_K_Å": {"Sr": 0.099, "Ca": 0.107, "W": 0.094, "O": 0.137}, "rms_displacement_along_one_axis_at_0_K_Å": {"Sr": 0.04, "Ca": 0.052, "W": 0.032, "O": 0.068}, "rms_displacement_by_axis_at_298_K_Å": {"Sr": {"c": 0.089, "perpendicular to c": 0.103}, "Ca": {"c": 0.102, "perpendicular to c": 0.109}, "W": {"c": 0.087, "perpendicular to c": 0.097}, "O": {"c": 0.133, "perpendicular to c": 0.14}}}, "ground_state": {"method": "r²SCAN", "program": "dft", "energy_above_hull_meV_per_atom": 63, "magnetic_order": "none"}, "notes_on_the_results": {"notes": ["The optical frequencies at Γ are without the shift of the longitudinal modes, which takes none above the highest.", "The zone's boundary is listed only where a wave doubles the cell. The softest mode there has 62% of its kinetic energy on W, 18% on O and 14% on Sr, and moves the atoms mostly perpendicular to c."]}, "run_times": {"this_property": ["r²SCAN single point, 55 runs: from 17 s (12 atoms, 4×4×4 k-mesh) to 56 s (24 atoms, 32 k-points) on 4 vCPUs (Intel Xeon), summing to 36 min.", "r²SCAN DFPT permittivity and Born charges with their ground state (12 atoms, 45 k-points, further k-points of its own for the field's response): 36 s on 4 vCPUs (Intel Xeon).", "phonopy, phonon spectrum and thermal properties from given force constants (12 atoms): 4 s on 4 vCPUs (Intel Xeon).", "phonopy, phonon density of states from given force constants (12 atoms): 2 s on 4 vCPUs (Intel Xeon).", "phonopy, phonon dispersion from given force constants (12 atoms): 2 s on 4 vCPUs (Intel Xeon).", "Together these used 2.4 vCPU-hours."]}}